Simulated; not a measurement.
{"what": "The passage of one V atom through monolayer h-BN with a single B vacancy whose 3 rim atoms are replaced by O.", "series": ["Metals through monolayer h-BN with a single B vacancy whose 3 rim atoms are replaced by O (the metal changes)", "V through openings in monolayer h-BN (the opening changes)"], "method": "Plane-wave PAW DFT in our DFT code, with a smooth cutoff about 540 eV, Gaussian smearing of 0.01 eV, a dipole correction and a search for lower electronic states at each minimum and top. Structures, and every value that names no other method, are from r²SCAN+rVV10 on Γ alone, at its own lattice constant. The values of HSE06+rVV10, rev-vdW-DF2, RPBE are single points at those structures, and not their own minima or saddles. HSE06's rVV10 has our DFT code's own fitted damping. RPBE has no dispersion. The periodic cell is neutral, with one guest, and the sheet free-standing, with no substrate, metal film or field. Energies are static, with no zero-point or thermal terms, and with collinear spin and no spin–orbit coupling.", "search": "The learned potential PET-MAD-S 1.6 proposed the structures: it dropped the atom on up to ten spots of each face (or of one, where they're alike) and put it at 16 random places in the sheet, all within 2.3 Å of the defect's middle, and relaxed 14 ways through, of which 1 had its minima relaxed in DFT. The minima and tops given here were then relaxed in r²SCAN+rVV10, with every atom free and the cell fixed, the tops by a climbing elastic band. The atom was also dropped into the widest channel in r²SCAN+rVV10 itself. The path is the lowest over all those hops, which may be joined through copies by symmetry. Hops that looked far lower than the highest weren't climbed. No path was tried on which the atom stays behind in place of one of the sheet's, so a lower route may exist.", "lab_check": "The barriers are unchecked, as we found no measured one for a metal's passage through a known opening. Against related measurements, mostly on supported sheets or bulk crystals, r²SCAN+rVV10 missed two of our marks. Taking a top under the free atom's energy plus 0.3 eV as passable, it gave 4 of 5 reported outcomes (3 of them inferred with DFT's help), but not the only one that was blocked, Au at bilayer silica. For K on graphene it gave a binding 46% (0.46 eV) stronger, and a height just over 7% lower, than those on graphite, against marks of 25% and 7%. It met our marks on 6 bond lengths in graphene's holes (1.2% off on average; 4 are EXAFS fits of N-doped carbon powders) and on adatoms' sites and magnetism (5 of 6 right, but not Co's site).", "known_errors": "The search can miss a lower path or minimum. A second one, with other random starts and twice the effort, moved 5 of 58 random cases' barriers by over 0.1 eV: one down by 0.4 eV (53%), and four up by 8 to 14%. Another learned potential led DFT to a barrier over 0.1 eV lower in 2 of 27 (by 4 to 5%), and to such a deeper minimum in 1 of 28 (by 7% of its binding). Cells about twice as large moved 10 barriers by 0.05 eV on average (1.5% of their mean, but 45% of the smallest), and their binding energies by up to 7%, though the cases that depend most on the k-mesh weren't among them. In 4 cases VASP, on the same structures, differed by up to 0.02 eV in the barrier (at most 8%) and up to 0.13 eV in the binding energy (29% of that one).", "definitions": "A minimum counts if the guest has pulled none of the sheet's atoms from its place and lies within 3.1 Å of the defect's axis, or else only where no other was found. A landing is the lowest such one that an atom dropped from that side relaxed into, which can lie within the sheet, or at which the proposed paths stopped at over 0.5 Å from the middle on that side, if the way from there has the same top. A barrier is the path's top over that landing, so it leaves out the energy to get away again afterwards. The binding energy is the free atom's and the empty sheet's, less that of the deepest minimum that counts, which needn't lie on the path. A height is over the sheet's middle plane, as that lies about the atom. The solid metal is bcc V.", "empty_sheet": {"cell": "O3B35N33", "unstrained_lattice_constant_A": 2.499, "faces_are_alike": true, "widest_straight_channel_radius_to_the_nuclei_A": 1.54, "buckling_A": 0.01, "cell_moment_muB": {"r²SCAN+rVV10": 0.0, "HSE06+rVV10": 0.0, "rev-vdW-DF2": 0.0, "RPBE": 0.0}, "highest_filled_and_lowest_empty_level_from_the_upper_vacuum_eV": {"r²SCAN+rVV10": [-6.14, -0.83], "HSE06+rVV10": [-6.69, -1.02]}, "about": "This is the lowest form that was found from starts near the plain cut. One whose atoms have hopped to other sites could be lower.", "largest_move_as_the_opening_relaxed_A": 0.1}, "free_atom_moment_muB": {"r²SCAN+rVV10": 5.0, "HSE06+rVV10": 5.0, "rev-vdW-DF2": 5.0, "RPBE": 5.0}, "outcome": "In r²SCAN+rVV10 the cell's moment is 5 μB at the upper landing and 3 at the top, so the barrier assumes that the spin changes freely on the way.", "energies": {"barrier_from_above_eV": {"r²SCAN+rVV10": 1.79, "HSE06+rVV10": 1.9, "rev-vdW-DF2": 1.77, "RPBE": 1.6}, "binding_energy_eV": {"r²SCAN+rVV10": 0.9, "HSE06+rVV10": 0.68, "rev-vdW-DF2": 0.83, "RPBE": 0.16}, "top_over_the_free_atom_eV": {"r²SCAN+rVV10": 0.89, "HSE06+rVV10": 1.22, "rev-vdW-DF2": 0.94, "RPBE": 1.44}, "deepest_minimum_over_the_solid_metal_eV": {"r²SCAN+rVV10": 4.01}, "top_over_the_solid_metal_eV": {"r²SCAN+rVV10": 5.8}, "deepest_minimum_over_an_adatom_on_the_perfect_sheet_eV": {"r²SCAN+rVV10": -0.23, "HSE06+rVV10": -0.13, "rev-vdW-DF2": -0.06, "RPBE": 0.12}, "top_over_an_adatom_on_the_perfect_sheet_eV": {"r²SCAN+rVV10": 1.55, "HSE06+rVV10": 1.77, "rev-vdW-DF2": 1.71, "RPBE": 1.72}}, "agreement": {"barrier_from_above": "The 4 functionals span 0.30 eV (17% of r²SCAN+rVV10's value), and agree on the sign.", "binding_energy": "The 4 functionals span 0.74 eV (82% of r²SCAN+rVV10's value), and agree on the sign.", "top_over_the_free_atom": "The 4 functionals span 0.55 eV (62% of r²SCAN+rVV10's value), and agree on the sign."}, "rates": {"about": "log₁₀ of the passages a second of an atom at the upper landing, by Arrhenius's law with an assumed, and not calculated, attempt frequency of 10¹³ per second. It leaves out getting away on the far side, and the atom's leaving by easier ways.", "at_100_C": {"r²SCAN+rVV10": -11.2, "HSE06+rVV10": -12.7, "rev-vdW-DF2": -10.9, "RPBE": -8.6, "spread_in_decades": 4.1}, "at_400_C": {"r²SCAN+rVV10": -0.4, "HSE06+rVV10": -1.2, "rev-vdW-DF2": -0.3, "RPBE": 1.0, "spread_in_decades": 2.2}}, "landing_from_above": {"height_A": 1.73, "nearest_neighbours_A": {"O": [2.19, 2.35, 2.35]}, "guest_hirshfeld_moment_muB": 4.36, "guest_bader_charge_e": 0.22, "largest_move_of_a_sheet_atom_A": 0.13, "cell_moment_muB": {"r²SCAN+rVV10": 5.0, "HSE06+rVV10": 5.0, "rev-vdW-DF2": 5.0, "RPBE": 5.0}, "highest_filled_and_lowest_empty_level_from_the_upper_vacuum_eV": {"r²SCAN+rVV10": [-2.54, -1.87], "HSE06+rVV10": [-3.13, -1.81]}}, "top_of_the_path": {"height_A": -1.53, "nearest_neighbours_A": {"O": [1.9, 2.1]}, "guest_hirshfeld_moment_muB": 3.55, "guest_bader_charge_e": 0.82, "sheet_bonds_opened": ["B–O from 1.37 to 2.32 Å"], "largest_move_of_a_sheet_atom_A": 1.47, "cell_moment_muB": {"r²SCAN+rVV10": 3.0, "HSE06+rVV10": 3.0, "rev-vdW-DF2": 3.0, "RPBE": 3.0}, "highest_filled_and_lowest_empty_level_from_the_upper_vacuum_eV": {"r²SCAN+rVV10": [-2.96, -1.79], "HSE06+rVV10": [-3.29, -1.3]}, "energy_of_bending_the_sheet_alone_eV": 4.93}, "path": {"about": "From above to below, in r²SCAN+rVV10. Energies count from the landing from above, and the images' include the smearing's entropy.", "steps": [{"minimum_eV": 0.0, "height_A": 1.73, "nearest_neighbours_A": {"O": [2.19, 2.35, 2.35]}}, {"hop": "climbed", "top_eV": 1.79, "images_height_A": [1.73, 1.42, 0.96, 0.71, -0.77, -0.84, -1.53, -1.73, -1.73], "images_eV": [0.0, 0.21, 0.79, 0.86, 0.11, 0.11, 1.79, 0.23, 0.0], "images_cell_moment_muB": [5.0, 5.0, 3.0, 3.0, 3.0, 3.0, 3.0, 5.0, 5.0], "its_dips_relaxed": [{"minimum_eV": 0.03, "height_A": -0.86, "nearest_neighbours_A": {"O": [1.86, 2.14, 2.16], "B": [2.19, 2.33]}}]}, {"minimum_eV": 0.0, "height_A": -1.73, "nearest_neighbours_A": {"O": [2.19, 2.35, 2.35]}}], "crosses_this_far_from_the_axis_A": 0.7}, "structures": {"about": "Cartesian positions in Å, from r²SCAN+rVV10, of the guest and of 24 of the sheet's atoms about its way.", "cell": [[14.996, 0.0, 0.0], [-7.498, 12.987, 0.0], [0.0, 0.0, 14.0]], "empty": ["O 1.34 -0.77 0.00", "B -1.22 2.17 0.00", "O 0.00 1.54 0.00", "N -1.25 3.62 0.00", "B 1.27 -2.14 0.00", "N 2.51 -2.89 0.00", "B 2.49 -0.03 0.00", "N 3.76 -0.73 0.00", "B 1.22 2.17 0.00", "N 2.46 1.42 0.00", "B 0.00 4.34 0.00", "N 1.25 3.62 0.00", "B 3.76 -2.17 0.00", "B 3.72 2.15 0.00", "N -3.76 -0.73 0.00", "B -3.76 -2.17 0.00", "N -2.51 -2.89 0.00", "B -2.49 -0.03 0.00", "O -1.34 -0.77 0.00", "B -3.72 2.15 0.00", "N -2.46 1.42 0.00", "B 0.00 -4.30 0.00", "B -1.27 -2.14 0.00", "N 0.00 -2.84 0.00"], "landing_from_above": ["V 0.00 0.09 1.77", "O 1.33 -0.77 0.03", "B -1.24 2.19 0.06", "O 0.00 1.54 0.13", "N -1.25 3.62 0.01", "B 1.28 -2.16 0.01", "N 2.51 -2.89 -0.01", "B 2.51 -0.03 0.04", "N 3.76 -0.73 0.01", "B 1.24 2.19 0.06", "N 2.47 1.42 0.01", "B 0.00 4.34 0.01", "N 1.25 3.62 0.01", "B 3.76 -2.17 0.00", "B 3.73 2.15 0.00", "N -3.76 -0.73 0.01", "B -3.76 -2.17 0.00", "N -2.51 -2.89 -0.01", "B -2.51 -0.03 0.04", "O -1.33 -0.77 0.03", "B -3.73 2.15 0.00", "N -2.47 1.42 0.01", "B 0.00 -4.31 -0.02", "B -1.28 -2.16 0.01", "N 0.00 -2.84 -0.02"], "top_of_the_path": ["V 0.24 0.36 -1.74", "O 1.35 -1.14 -1.42", "B -1.24 2.20 0.02", "O 0.01 1.55 -0.03", "N -1.25 3.62 0.11", "B 1.27 -2.22 -0.63", "N 2.50 -2.89 -0.19", "B 2.51 0.00 0.24", "N 3.74 -0.72 0.09", "B 1.26 2.21 0.07", "N 2.47 1.45 0.12", "B 0.00 4.35 0.13", "N 1.25 3.63 0.13", "B 3.73 -2.16 -0.03", "B 3.74 2.17 0.09", "N -3.75 -0.72 -0.05", "B -3.75 -2.17 -0.04", "N -2.51 -2.89 -0.09", "B -2.49 -0.03 -0.13", "O -1.32 -0.77 -0.30", "B -3.73 2.15 0.02", "N -2.45 1.42 -0.03", "B -0.01 -4.31 -0.13", "B -1.27 -2.17 -0.24", "N -0.01 -2.87 -0.31"]}, "run_times": ["relaxation with r²SCAN+rVV10 in our DFT code (2 atoms): 4 s on 8 vCPUs (AMD EPYC).", "starting structures, relaxed by the learned potential PET-MAD-S 1.6 (71 atoms): 59 s on 4 vCPUs (AMD EPYC).", "r²SCAN+rVV10 relaxations in our DFT code, with searches for lower electronic states, 10 runs (71 to 72 atoms): 30 to 428 s each on 16 vCPUs (AMD EPYC, Intel Xeon).", "a search for resting places and paths, by the learned potential PET-MAD-S 1.6 (72 atoms): 936 s on 8 vCPUs (AMD EPYC).", "r²SCAN+rVV10 climbing elastic band in our DFT code, with a search for lower electronic states at its top (72 atoms): 2,453 s on 16 vCPUs (Intel Xeon).", "single points in our DFT code, with searches for lower electronic states, by r²SCAN+rVV10, rev-vdW-DF2, RPBE, 4 runs (1 to 72 atoms): 58 to 294 s each on 16 vCPUs (AMD EPYC, Intel Xeon).", "HSE06+rVV10 single point in our DFT code, started from r²SCAN+rVV10's, with searches for lower electronic states, 2 runs (72 atoms): 814 to 1,201 s each on 16 vCPUs (Intel Xeon).", "single points in our DFT code, with searches for lower electronic states, by r²SCAN+rVV10 (71 atoms): 96 s on 16 vCPUs (Intel Xeon).", "HSE06+rVV10 single point in our DFT code, started from r²SCAN+rVV10's, with searches for lower electronic states, 2 runs (1 to 71 atoms): 18 to 20 s each on one H200.", "r²SCAN+rVV10 relaxation of the solid metal in our DFT code (1 atoms): 16 s on 8 vCPUs (AMD EPYC)."]}